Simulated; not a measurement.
{"formula": "C12H15Cl2NO4", "space_group": "P-1", "property": "orbital make-up of the electronic states", "method": {"name": "r²SCAN+rVV10, with Löwdin's projections of the states", "program": "our DFT code", "known_error": "In our tests on 61 crystals, our DFT code and VASP agreed within 0.05 eV on a centre and 1 point on a share nine times in ten, but another choice of orbitals often changes a share by 10 to 60% of itself, and typically moves a centre by 0.1 eV, or by 0.3 for an early metal's d and 0.7 for a metal's p."}, "notes": ["Our DFT code projects the states on free atoms' orbitals, made orthogonal by Löwdin's method, and our own script averages over energy, so counts and shares are approximate.", "A shell's centre is the mean energy of the middle 80% of its filled states, over all its element's atoms, and its marks are the means around their 10% and 90% points. Its count includes its share of the bonds, so a formally empty shell has one too.", "Energies are from the valence-band top, and states are counted down to −12 eV. A shell may have gaps between its marks, so its centre is a mean and needn't be a level. Weight in a distant band can pull a mark far out, and the centre too.", "The shares of the highest filled and the lowest empty state are means over any states that are degenerate with them. Those within 0.3 eV can differ, since a flatter band nearby can outweigh that state.", "The rest of the states lies in shells that aren't named, such as most elements' outer s, or in no orbital, as between the atoms.", "The remaining notes are on the crystal's structure and ground state.", "In a crystal of molecules, the gap in r²SCAN+rVV10 was typically 35 to 45% narrower than by G₀W₀ in our tests."], "caution": "Some of these results are doubtful; see the notes after them.", "values": {"filled_shells": {"C 2p": {"electrons_per_atom": 2.6, "centre_eV": -5.41, "lower_mark_eV": -9.1, "upper_mark_eV": -1.5}, "H 1s": {"electrons_per_atom": 0.7, "centre_eV": -5.85, "lower_mark_eV": -9.8, "upper_mark_eV": -3.0}, "O 2p": {"electrons_per_atom": 4.6, "centre_eV": -3.5, "lower_mark_eV": -7.8, "upper_mark_eV": -0.7}, "N 2p": {"electrons_per_atom": 3.6, "centre_eV": -7.3, "lower_mark_eV": -10.7, "upper_mark_eV": -3.4}, "Cl 3p": {"electrons_per_atom": 5.1, "centre_eV": -3.34, "lower_mark_eV": -6.5, "upper_mark_eV": -1.5}}, "shares_within_0.3_eV_of_the_valence_band_top_percent": {"C 2p": 58, "O 2p": 34, "Cl 3p": 4, "H 1s": 2, "the rest": 3}, "shares_within_0.3_eV_of_the_conduction_band_bottom_percent": {"C 2p": 84, "Cl 3p": 4, "H 1s": 1, "O 2p": 1, "the rest": 9}, "shares_of_the_highest_filled_state_percent": {"C 2p": 54, "O 2p": 36, "Cl 3p": 6, "H 1s": 1, "N 2p": 1, "the rest": 2}, "shares_of_the_lowest_empty_state_percent": {"C 2p": 79, "Cl 3p": 7, "H 1s": 2, "the rest": 11}}, "structure": {"cell": {"a": 5.202, "b": 11.025, "c": 11.399, "alpha": 87.21, "beta": 85.03, "gamma": 76.63}, "sites": [["C", "2i", 0.0062, 0.0252, 0.2119], ["C", "2i", 0.0514, 0.762, 0.3395], ["C", "2i", 0.0697, 0.6366, 0.3169], ["C", "2i", 0.1206, 0.4217, 0.6296], ["C", "2i", 0.146, 0.175, 0.5802], ["C", "2i", 0.2197, 0.944, 0.2842], ["C", "2i", 0.2796, 0.4176, 0.0599], ["C", "2i", 0.2886, 0.2739, 0.9159], ["C", "2i", 0.3213, 0.3618, 0.5499], ["C", "2i", 0.3246, 0.2396, 0.5258], ["C", "2i", 0.482, 0.3273, 0.1284], ["C", "2i", 0.5134, 0.8252, 0.0225], ["H", "2i", 0.0779, 0.411, 0.0918], ["H", "2i", 0.0854, 0.2668, 0.9457], ["H", "2i", 0.1652, 0.0782, 0.5613], ["H", "2i", 0.1878, 0.9753, 0.3752], ["H", "2i", 0.2265, 0.5894, 0.2551], ["H", "2i", 0.2988, 0.5126, 0.0715], ["H", "2i", 0.311, 0.8252, 0.0572], ["H", "2i", 0.2895, 0.1783, 0.1466], ["H", "2i", 0.3185, 0.2608, 0.8215], ["H", "2i", 0.3169, 0.6635, 0.8989], ["H", "2i", 0.4152, 0.9567, 0.2508], ["H", "2i", 0.3783, 0.8673, 0.8582], ["H", "2i", 0.4457, 0.3415, 0.2228], ["H", "2i", 0.4689, 0.4074, 0.5075], ["H", "2i", 0.4451, 0.0841, 0.9656], ["O", "2i", 0.0189, 0.1383, 0.1971], ["O", "2i", 0.1679, 0.0213, 0.8249], ["O", "2i", 0.2364, 0.8137, 0.2794], ["O", "2i", 0.3221, 0.3952, 0.937], ["N", "2i", 0.4674, 0.1975, 0.106], ["Cl", "2i", 0.1139, 0.5743, 0.664], ["Cl", "2i", 0.4353, 0.8351, 0.5791]], "relaxed_in": "r²SCAN+rVV10", "starting_structure": "a measured one from the Crystallography Open Database"}, "ground_state": {"method": "r²SCAN+rVV10", "program": "our DFT code", "energy_above_hull_meV_per_atom": 254, "magnetic_order": "none"}, "notes_on_the_results": {"notes": ["What a shell has below the lowest energy that is counted, as in the 2s bands of N, O and F, is left out, so its count can be short. That limit may run through a band here, so the marks and centres of N 2p may depend on it.", "The remaining notes are on the crystal's structure and ground state.", "Its volume ends 6% smaller than in the measured structure from which it began. The calculation leaves out thermal and zero-point expansion."]}, "run_times": {"this_property": ["Our DFT code, r²SCAN+rVV10 single point with density of states (68 atoms, 45 k-points, 330-point k-mesh for the density of states): 1.9 min on 16 vCPUs (AMD EPYC)."]}}